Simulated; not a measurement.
{"formula": "LiAgSrCl4", "space_group": "Imma", "property": "band gap", "method": {"name": "HSE06, without phonons or spin–orbit coupling, but for the values that name the coupling", "program": "dft"}, "notes": ["HSE06's band edges were sought on its k-mesh, at points where the ground state's bands lie at or near their edges, and where its own levels pointed to a narrower gap. So a place that symmetry doesn't fix is usually taken from those bands, and is only rough.", "Coordinates of k are in the reciprocal axes of the conventional cell."], "values": {"band_gap_eV": 4.69, "gap_type": "indirect, but nearly direct", "valence_top_at": "near k = (0, 0.23, 0)", "conduction_bottom_at": "Γ", "least_direct_gap_eV": 4.72, "least_direct_gap_at": "Γ", "band_gap_with_spin_orbit_eV": 4.66}, "structure": {"cell": {"a": 7.547, "b": 8.432, "c": 10.954}, "sites": [["Li", "4c", 0.25, 0.25, 0.25], ["Ag", "4e", 0, 0.25, 0.6693], ["Sr", "4a", 0, 0, 0], ["Cl", "8h", 0, 0.0355, 0.2585], ["Cl", "8i", 0.2534, 0.25, 0.0089]], "relaxed_in": "r²SCAN+rVV10", "starting_structure": "a calculated one from the Alexandria database"}, "ground_state": {"method": "r²SCAN+rVV10", "program": "dft", "energy_above_hull_meV_per_atom": 86, "band_gap_eV": 3.64, "magnetic_order": "none"}, "notes_on_the_results": {"notes": ["At their nearest, the two edges' k-points lie 0.17 Å⁻¹ apart.", "The gap with spin–orbit coupling is HSE06's, less the 0.03 eV that the coupling takes from the gap in r²SCAN on this structure."], "on_the_method": {"known_error": "In our tests on ten ionic halides to which it gave 4 to 6 eV, HSE06 was 1.1 to 2.6 eV narrower than the measured band gap."}}, "run_times": {"this_property": ["HSE06 single point with band energies (14 atoms, 16 k-points, bands at 4 k-points): 16 s on 16 vCPUs (Intel Xeon).", "r²SCAN single point, 2 runs (14 atoms): 12 s (3×3×3 k-mesh) and 21 s (5×5×5 k-mesh) on 4 vCPUs (Intel Xeon).", "r²SCAN single point with band energies (14 atoms, 3×3×3 k-mesh, bands at 45 k-points): 8 s on 16 vCPUs (Intel Xeon).", "r²SCAN single point with band energies (14 atoms, 3×3×3 k-mesh, bands at 12 k-points): 14 s on 4 vCPUs (Intel Xeon).", "r²SCAN+SOC single point with band energies (14 atoms, 3×3×3 k-mesh, with a search for the band edges over many further k-points): 15 s on 16 vCPUs (Intel Xeon).", "Together these used 14 vCPU-minutes.", "Of these, the runs added for a study of the band edges with spin–orbit coupling (methods run: r²SCAN, r²SCAN+SOC) used 9.3 vCPU-minutes.", "A calculation may also rest on runs that weren't added for it."]}}